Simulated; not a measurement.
{"formula": "Sr3Al4", "space_group": "Cmcm", "property": "relaxed structure and formation energy", "method": {"name": "r²SCAN", "program": "dft", "known_error": "On alloys and other crystals with few anions or none in our tests, it missed measured formation enthalpies by 0.05 eV per atom and volumes by 1.5% on average. Its competing phases and elements may have used any of our builds. Put on one zero, their energies agreed within 0.13 meV per atom in nine of ten, but about one magnetic run in fifty ended in another state."}, "notes": ["A learned potential took the relaxation's first steps, and DFT finished it. No distortion of lower symmetry was looked for, except any that an order of spins or orbitals brings, so the crystal may be unstable against one.", "The hull is built from a list of measured and predicted phases of these elements, in the same method. Most of those were relaxed by a learned potential and then loosely by DFT, which in a few left the potential's cell as it was.", "The states at the Fermi level are averaged over about 0.1 eV.", "A label such as Sr1 counts that element's sites, in the structure's order.", "The formation energy is relative to fcc Sr (ferromagnetic in r²SCAN, unlike the real metal; the moments lower that metal by about 8 meV per Sr atom) and fcc Al."], "values": {"formation_energy_eV_per_atom": -0.199, "energy_above_hull_meV_per_atom": 87, "cohesive_energy_eV_per_atom": 3.02, "band_gap_eV": 0.0, "states_at_fermi_level_per_eV_per_atom": 0.6, "unenhanced_sommerfeld_coefficient_mJ_per_K2_per_mol_of_atoms": 1.41, "density_g_per_cm3": 3.01, "volume_Å3_per_atom": 29.19, "magnetic_order": "none", "dimensions_of_bonding": 3, "is_polar": false, "nearest_neighbours_Å": {"Al–Al": 2.74, "Sr–Al": 3.33}, "neighbours": {"Sr1": "9 Al at 3.33 to 3.74 Å and 4 Sr at 4.01 Å", "Sr2": "9 Al at 3.38 to 3.85 Å and 4 Sr (2 at 3.84 and 2 at 4.01 Å)", "Al1": "4 Al at 2.74 Å and 8 Sr (2 at 3.63, 2 at 3.74 and 4 at 3.85 Å) [icosahedron]", "Al2": "2 Al at 2.78 Å (120° apart) and 7 Sr (2 at 3.33, 4 at 3.38 and 1 at 3.59 Å)", "Al3": "4 Al (2 at 2.74, 1 at 2.78 and 1 at 3.06 Å) and 6 Sr at 3.41 to 3.49 Å"}, "lowest_mixture_of_other_formulas": [{"formula": "Sr4Al5", "space_group": "P6_3/mmc", "share_of_atoms": 0.514, "formation_energy_eV_per_atom": -0.282, "structure_is_by_analogy": true}, {"formula": "Sr7Al10", "space_group": "R-3m", "share_of_atoms": 0.486, "formation_energy_eV_per_atom": -0.29, "structure_is_by_analogy": true}], "energy_above_that_mixture_meV_per_atom": 87}, "structure": {"cell": {"a": 4.556, "b": 12.024, "c": 14.92}, "sites": [["Sr", "4c", 0, 0.0223, 0.25], ["Sr", "8f", 0, 0.2746, 0.6018], ["Al", "4a", 0, 0, 0], ["Al", "4c", 0, 0.3207, 0.25], ["Al", "8f", 0, 0.4355, 0.0883]], "relaxed_in": "r²SCAN", "before_relaxation": {"source": "a calculated one from the Alexandria database", "space_group": "Cmcm", "cell": {"a": 4.557, "b": 12.038, "c": 14.917}, "sites": [["Sr", "4c", 0, 0.0234, 0.25], ["Sr", "8f", 0, 0.2747, 0.6018], ["Al", "4a", 0, 0, 0], ["Al", "4c", 0, 0.3198, 0.25], ["Al", "8f", 0, 0.4369, 0.0889]]}}, "notes_on_the_results": {"notes": ["Another structure of this formula, one from Alexandria in space group Immm, lies 39 meV per atom below the crystal. That structure has a formation energy of −0.238 eV per atom and 31.3 Å³ per atom, and is listed with 7 atoms in its primitive cell. On its own mesh of k-points, that structure's gap is zero in r²SCAN.", "No lower state came from starting with parallel or opposed spins. The first, coarse run had moments, which died in the relaxation."]}, "run_times": {"relaxation_and_ground_state": ["The learned potential PET-MAD, first guess at the structure, which DFT may not use (14 atoms): 13 s on 4 vCPUs (Intel Xeon).", "r²SCAN single point, 2 runs (14 atoms): 7 s (96 k-points, light settings) and 15 s (24 k-points, spin-polarised) on 4 vCPUs (AMD EPYC).", "r²SCAN single point, 8 runs: from 11 s (14 atoms, 288 k-points) to 21 s (14 atoms, 96 k-points, spin-polarised, light settings) on 16 vCPUs, summing to 2.0 min.", "r²SCAN relaxation, 2 runs (14 atoms, 96 k-points, spin-polarised, 4 steps): 26 to 39 s each on 16 vCPUs (Intel Xeon).", "r²SCAN single point with band energies (14 atoms, 180 k-points, bands at 130 k-points): 21 s on 16 vCPUs (Intel Xeon).", "Together these used 57 vCPU-minutes."]}}